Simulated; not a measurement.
{"fragment": "HI", "formula": "HI", "covered_by": "(MeCp)*, 3 in the cell, or 1.9 a nm²", "abbreviations": {"MeCp": "methylcyclopentadienyl, C6H7"}, "face": "Ru(0001)", "about": "Part of a network of reactions for the thermal atomic layer deposition of Ru on itself. The slab was cut from the crystal at rev-vdW-DF2's lattice (a = 2.711, c = 4.276 Å), and is 6.4 Å thick, with its lowest 50% of atoms held. In rev-vdW-DF2's tests of this slab with Cl, CO and an adatom, a finer k-mesh than the energies' moved an energy of adsorption by up to 0.01 eV (0.5%), a wider cell (where the site was the same) by 0.01 eV (0.6%), and more held layers by 0.07 eV (3.3%), where the percentages are of those energies' mean size.", "method": "Plane-wave PAW DFT in our DFT code. rev-vdW-DF2 made the structures and vibrations, from starts that learned potentials proposed, and r²SCAN+rVV10, optB88-vdW and RPBE are single points on those structures. optB88-vdW is close kin to rev-vdW-DF2, so their agreement shows little. RPBE has no dispersion, so it binds large fragments too weakly, to the slab and to each other. A star marks what is adsorbed. Energies are electronic, with no zero-point energy unless they say so. PET-MAD ran with D3 dispersion. The slab is Ru100, with its lowest 50 atoms held, in a cell of 1.59 nm² by 22.5 Å, with a dipole correction. Its k-mesh is 2×2 shifted for structures and 3×3 shifted for energies, which are extrapolated from a Gaussian smearing of 0.2 eV. Each energy had a search for lower electronic states. rev-vdW-DF2's also tested for a magnet, and the other methods have spin only where it found one. In a bond or a structure the slab's atoms are marked (s) and the layer's (l), and z is from the slab's highest atom under the layer alone. Atoms count as bonded within 1.22 times the sum of their covalent radii plus 0.1 Å, and hollows of different stacking aren't told apart. Wavenumbers are with the slab held still, so by the reduced mass the stretch of a bond to one of its atoms is too low, by up to about half where that atom is much the lighter. The layer is held still too, so the stretch of a heavy atom's bond to one of its light atoms can be several times too low. The layer's copies are spectators, and whatever the equation names is added to them. Every structure has that same count, which stay whole on the slab but are arranged anew, and its energy is taken against the layer alone, as its own search arranged it, which needn't be the lowest way. What is added can squeeze the spectators into the rest of a small cell, which can cost more than on a wide face at this coverage. Only a metal atom that is added, bare or in a complex, may bond to spectators, and not if one of its ligands is their like. Any other bond to one counts as another species, and so as another step. Whether such a layer would form, or last at a process's temperature, isn't tested here.", "the_layer_alone_in_rev-vdW-DF2": {"copies_by_their_bonds": {"C to 1 Ru (×5)": 2, "C to 1 Ru (×4); C to 2 Ru": 1}}, "known_errors": ["Against 9 binding energies of H, O and small molecules on Ru, Rh and Ir, derived from measurements, the mean absolute error was 0.33 eV (29% of the mean size) in rev-vdW-DF2, 0.49 (43%) in r²SCAN+rVV10, 0.33 (29%) in optB88-vdW and 0.29 (25%) in RPBE. In rev-vdW-DF2, all of them were too strong. RPBE's error is mostly that of NH₃ and two alkanes, which it binds too weakly or not at all. In rev-vdW-DF2, 7 differences between them of over 0.2 eV (0.61 on average) were 25% off, and 100% had the right sign. So rev-vdW-DF2 missed our pass mark (0.2 eV and 25%, with differences under 50% off and 85% right in sign). Trends between faces are barely tested. No measured case had a halogen, a precursor or a large ligand, or was on Mo or a compound.", "That check is of clean faces. Among spectators only two values were checked, water's binding among O on Ru and CO's barrier to burning among O on Rh (with 0.44 of a layer, against the measured 0.5), and the mean absolute error was 0.18 eV (20% of the mean size) in rev-vdW-DF2, 0.33 (37%) in r²SCAN+rVV10, 0.18 (21%) in optB88-vdW and 0.27 (30%) in RPBE. These are too few for a pass.", "A lower arrangement may exist. A fragment that is no step's reactant has seldom had such a start.", "Of 161 random states and tops on covered faces, a search twice as long from another seed found one lower by over 0.1 eV for 29 (18%), by 1.12 eV at most, and only a higher one for 25. It found one for 1 of the 2 that had none.", "In 14 random cases with no spin in the narrower cells, VASP's r²SCAN+rVV10 gave the saddles' heights over their two ends within 0.008 eV of this program's on average (1.0% of their mean size), and 0.04 eV at worst."], "search": "The learned potential PET-MAD relaxed 69 starts, and then 32 changes to the lowest. Some were set aside, as it broke up (17 starts). Another learned potential relaxed the lowest again. DFT relaxed 4 of the proposed structures.", "reaction": "HI(g) → HI*", "its_energy_eV": {"covered": {"rev-vdW-DF2": -0.79, "r²SCAN+rVV10": -0.9, "optB88-vdW": -0.76, "RPBE": -0.05, "range": "0.85 eV, 136% of their mean size (0.14 eV without RPBE)", "signs": "agree"}, "clean": {"rev-vdW-DF2": -0.78, "r²SCAN+rVV10": -0.9, "optB88-vdW": -0.77, "RPBE": -0.17}}, "rise_from_the_clean_face_eV": {"rev-vdW-DF2": -0.01, "r²SCAN+rVV10": -0.01, "optB88-vdW": 0.0, "RPBE": 0.12, "range": "0.13 eV, of values near zero (0.01 eV without RPBE)", "signs": "too near zero to tell"}, "in_rev-vdW-DF2": {"bonded": "I to 3 Ru", "bonded_on_the_clean_face": "I to 1 Ru", "bonds_to_the_slab_Å": {"I1–Ru(s)": [2.71, 2.76, 3.06]}, "own_bonds_Å": {"I1–H2": 1.79}, "bader_charge_e": -0.06, "bader_charges_e": {"I1": 0.11, "H2": -0.17}, "work_function_eV": {"the_layer_alone": 3.84, "with_it": 3.75}, "wavenumbers_cm-1": "47 60 102 268 381 1273", "to_the_nearest_spectators_Å": ["I1–H(l) 3.14", "I1–H(l) 3.49", "I1–H(l) 4.18"], "structure_Å": "I1 0.00 0.00 2.24; H2 -0.06 1.49 3.22; Ru(s) 0.04 -1.94 -0.12; Ru(s) -1.29 0.45 -0.10; Ru(s) 1.42 0.41 -0.10; H(l) 2.29 2.13 2.51; H(l) -3.31 -1.13 2.32; H(l) 1.93 -3.70 2.54"}, "notes": ["Some of the clean face's values are from a cell of another width."], "doubts": ["Some of these results are doubtful; see the notes after them."], "notes_on_the_results": {"doubts": ["In rev-vdW-DF2 2 of 3 starts of HI* on the clean face didn't stay as they were. The lowest of those became H* + I*, 2.30 eV below the given state, which may be short-lived."]}, "run_times": ["a search for a fragment's layers with the learned potential PET-MAD (217 atoms): 6,153 s on 16 vCPUs (AMD EPYC).", "anneals by molecular dynamics, and relaxations with a learned potential, and not DFT (139 atoms): 61 s on one shared H100.", "relaxations with a learned potential, and not DFT, 2 runs (139 to 141 atoms): 1 to 2 s each on one shared H100.", "rev-vdW-DF2 relaxation of a slab in our DFT code, 8 runs (139 to 141 atoms): 289 to 845 s each on 16 vCPUs (AMD EPYC, Intel Xeon).", "rev-vdW-DF2 single point on a slab in our DFT code, with a search for lower electronic states, 4 runs (139 to 141 atoms): 71 to 2,846 s each on 16 vCPUs (AMD EPYC, Intel Xeon).", "a search for a fragment's poses with the learned potential PET-MAD (102 atoms): 327 s on 16 vCPUs (Intel Xeon).", "a search for a fragment's poses among spectators with the learned potential PET-MAD (141 atoms): 798 s on 16 vCPUs (Intel Xeon).", "r²SCAN+rVV10 single point on a slab in our DFT code, with a search for lower electronic states, 2 runs (139 to 141 atoms): 377 to 642 s each on 16 vCPUs (AMD EPYC, Intel Xeon).", "optB88-vdW single point on a slab in our DFT code, with a search for lower electronic states, 2 runs (139 to 141 atoms): 137 to 160 s each on 16 vCPUs (Intel Xeon).", "RPBE single point on a slab in our DFT code, with a search for lower electronic states, 2 runs (139 to 141 atoms): 64 to 73 s each on 16 vCPUs (AMD EPYC).", "rev-vdW-DF2 force constants of an adsorbate by finite differences in our DFT code (141 atoms): 622 s on 16 vCPUs (Intel Xeon)."]}